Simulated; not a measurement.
{"formula": "Mg2ZnSeS2", "space_group": "Cmc2_1", "property": "point defect", "of": {"defect": "Al on Mg's site"}, "method": {"name": "HSE06 supercell at one k-point, with the atoms held where r²SCAN left them after a search in PBEsol, and corrected for its size", "program": "VASP 6.6.1, with our DFT code for the band gap and the permittivities, and pydefect 0.10.1 for the correction", "known_error": "Twenty donors' levels were 0.13 eV from measured ones on average, but the eight deeper than 0.1 eV were 0.3 off and the worst 1.2."}, "notes": ["Charges from +1 to −1 were calculated, in a supercell of 48 atoms whose images lie 9.6 Å apart. There, at one mean-value k-point, away from Γ, VASP relaxed twelve defect structures with PBEsol, and then, with r²SCAN, the best at each charge that the defect held. A relaxation stops, often at its first step in the second functional, once it is predicted to gain under 4 meV more in the first or 8 meV in the second, and that gain is counted. One that runs out of steps may have up to 50 meV left. The size correction (after Kumagai and Oba) uses a static permittivity of 7.0 to 7.6 by axis.", "Only the nearest neighbours are listed, so longer bonds may be left out.", "The remaining notes are on the crystal's structure and ground state.", "The gap in r²SCAN is typically 20 to 30% too narrow, by our tests."], "caution": "Some of these results are doubtful; see the notes after them.", "values": {"host_band_gap_eV": 3.81, "stable_charges": [1, 0], "further_charges_may_be_stable": true, "transition_levels": [{"charges": "+1/0", "above_valence_band_eV": 3.75, "below_conduction_band_eV": 0.06, "kind": "shallow donor"}]}, "structure": {"cell": {"a": 11.991, "b": 6.971, "c": 6.532}, "sites": [["Mg", "8b", 0.1706, 0.1625, 0], ["Zn", "4a", 0, 0.3251, 0.4845], ["Se", "4a", 0, 0.3421, 0.8607], ["S", "8b", 0.163, 0.1692, 0.3759]], "relaxed_in": "r²SCAN", "starting_structure": "a calculated one from the Alexandria database"}, "ground_state": {"method": "r²SCAN", "program": "our DFT code", "energy_above_hull_meV_per_atom": 36, "magnetic_order": "none"}, "notes_on_the_results": {"notes": ["VASP then ran HSE06 on four of the defect's structures and on the perfect cell, with the atoms held. Those are the states that were stable in r²SCAN or might become so, and the hybrid hasn't tested any other charge. The valence-band top is the perfect cell's highest level, moved by r²SCAN's step from its k-point to the true top, and the gap of 3.8 eV is HSE06's by our DFT code.", "As the Fermi level rises through the gap, the defect's charge goes from +1 to 0. (+1/0) is shallow: no deeper state of its electron was found, and a hydrogen-like model with a calculated band mass of 0.24 free-electron masses binds it by roughly 0.063 eV. No negative state was found to be stable in the gap (but no starting structure put a second electron into the first one's distortion).", "Counting from the valence-band top, the study from r²SCAN's energies, in the same gap, has (+1/0) at 3.68 eV. That study's energy at a charge of 0 isn't plain r²SCAN's, whose self-interaction tends to spread a carrier. The trapped electron's energy is taken from its orbital, as calculated in the same structure without that carrier. Not all of that study's levels are settled.", "At a charge of +1, it has 3 S at 2.30 Å and 1 Se at 2.41 Å, where Mg had 3 S at 2.45 Å and 1 Se at 2.57 Å.", "These further numbers aren't settled. Another state at a charge of 0 isn't counted, since a carrier has a wide orbital, which in so small a cell gains too much by exchange with itself. If it is counted, then by HSE06's own states, at +1, 0 and −1, (+1/0) lies 0.25 eV inside the conduction band. The energy of so spread an electron depends on the cell. At its one k-point, the perfect crystal's lowest empty level lies 0.85 eV above the conduction-band bottom, and the electron gains up to 0.12 eV by exchange with itself.", "A shallow level's depth isn't the hybrid's own, since the model takes its mass and permittivity from the study in r²SCAN. HSE06 often makes so wide a gap too narrow, by a few tenths of an eV or, in the widest, by over 2 eV, so levels may lie further from one edge or both than is given, and one just inside the true gap may be missed."]}, "run_times": {"this_property": ["Our DFT code, r²SCAN single point (12 atoms, 36 k-points): 14 s on 4 vCPUs (Intel Xeon Platinum 8259CL).", "Our DFT code, HSE06 single point (12 atoms, 3×3×3 k-mesh): 29 s on 16 vCPUs (AMD EPYC).", "Our DFT code, r²SCAN single point with band energies (12 atoms, 105 k-points, bands at 4 k-points): 11 s on 4 vCPUs (Intel Xeon 6975P-C).", "Our DFT code, r²SCAN DFPT Γ-point phonons, permittivity and Born charges with their ground state (12 atoms, 36 k-points, further k-points of its own for the field's response): 39 s on 16 vCPUs (AMD EPYC).", "pydefect, finite-size charge corrections, 20 runs: 2 to 3 s each on 4 vCPUs, summing to 47 s.", "Its runs, timed or not, include those on the perfect crystal, and the semilocal search for the defect's structures."]}}